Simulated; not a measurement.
{"step": "Ru(tmm)(CO)3* → Ru(CO)3* + tmm*", "abbreviations": {"tmm": "trimethylenemethane, C4H6"}, "face": "CsCl-type RuSi(110)", "about": "Part of a network of reactions for the thermal atomic layer deposition of RuSi on itself. The slab was cut from the crystal at rev-vdW-DF2's lattice (a = 2.931 Å), and is 6.3 Å thick, with its lowest 50% of atoms held and Ru and Si outermost. In rev-vdW-DF2 it had the lowest surface energy of 8 endings of 5 low-index faces that aren't polar, each in its smallest cell, at chemical potentials midway between those of the film's equilibria with its two neighbouring solids. In rev-vdW-DF2's tests of this slab with Cl, CO and an adatom, a finer k-mesh than the energies' moved an energy of adsorption by up to 0.03 eV (1.5%), a wider cell (where the site was the same) by 0.02 eV (1.1%), and more held layers by 0.04 eV (2.2%), where the percentages are of those energies' mean size. The film is taken to be this form of the crystal, though it may grow in another, or be amorphous.", "method": "Plane-wave PAW DFT in our DFT code. rev-vdW-DF2 made the structures and vibrations, from starts that learned potentials proposed, and r²SCAN+rVV10, optB88-vdW and RPBE are single points on those structures. optB88-vdW is close kin to rev-vdW-DF2, so their agreement shows little, and RPBE has no dispersion, so it binds large fragments too weakly. A star marks what is adsorbed. Each fragment is alone in its cell on a clean face, where a film that grows is crowded and rough. Energies are electronic, with no zero-point energy unless they say so. The slab is Ru56Si56, with its lowest 56 atoms held, in a cell of 1.70 nm² by 27.5 Å, with a dipole correction. Its k-mesh is 2×2 shifted for structures and 3×3 for energies, which are extrapolated from a Gaussian smearing of 0.2 eV. Each energy had a search for lower electronic states. rev-vdW-DF2's also tested for a magnet, and the other methods have spin only where it found one. Wavenumbers are with the slab held still, so by the reduced mass the stretch of a bond to one of its atoms is too low, by up to about half where that atom is much the lighter. Reactants and products are each at their lowest found, and apart, from runs that aren't among those timed here. For a metal complex that any cycle doses, a whole silane, H2, O2, O3 and N2O, that is only among the forms in which it lands from the gas. Free molecules and solids were relaxed in rev-vdW-DF2 too, in cells and meshes of their own, and each method has one cutoff for them and the slab. Atoms count as bonded within 1.22 times the sum of their covalent radii plus 0.1 Å, and hollows of different stacking aren't told apart.", "search": "The learned potential PET-MAD began 32 scans, and refined the lowest, which it also tried at 24 other places. Another learned potential climbed from 32 copies of the lowest tops. DFT tried 2 of the lowest paths, and a lower one may exist. Moves between sites and conformers are taken to be faster than the step. One calculator jumped between all these structures, which is the likely cause of any warning on its trajectory's energy.", "known_errors": ["Against 15 barriers of small molecules on Ru, Rh, Ir and NiAl, derived from measurements (three are those of functionals that match molecular beams, one of them RPBE), the mean absolute error was 0.41 eV (46% of the mean size) in rev-vdW-DF2, 0.50 (55%) in r²SCAN+rVV10, 0.35 (39%) in optB88-vdW and 0.16 (18%) in RPBE. On average rev-vdW-DF2 put the 7 from the gas 0.56 eV (77%) too low, the 5 splittings on the surface 0.29 eV (31%) too low and the 3 recombinations 0.28 eV (22%) too high. In rev-vdW-DF2, 29 differences between them of over 0.2 eV (0.87 on average) were 58% off, and 86% had the right sign. So rev-vdW-DF2 missed our pass mark (0.2 eV and 25%, with differences under 50% off and 85% right in sign). RPBE met it. Trends between faces are barely tested. No measured case had a halogen, a precursor or a large ligand, or was on Mo or a silicide.", "In all 26 whole reactions that were checked against tabulated enthalpies (of metal halides, carbonyls and RuO₄), all four methods put the way from the gaseous precursor to the film too far uphill, by a mean 1.6 to 1.9 eV a molecule (47% to 57% of the mean size). Their spread doesn't show this error, and how it's shared among the steps is unknown.", "A random 162 steps were searched again on PET-MAD alone, about three times as hard and from another seed. In rev-vdW-DF2 its top was over 0.1 eV lower (about 14% of a typical barrier) in 24, and that much higher in 11. Only 10 of the lower ones were converged saddles that lead to the products, and those were at most 0.5 eV lower.", "As a test of the program alone, VASP made r²SCAN+rVV10 single points on the same structures for 1099 steps of smaller fragments without spin. Its barriers differed from our DFT code's by a mean 0.004 eV (0.6% of their mean size), and by at most 0.03."], "outcome": "The top is a saddle that was converged on DFT's forces, with a negative curvature along its mode. DFT relaxations from its two sides gave the structures before and after it. Those could stop at 0.05 eV/Å, so either may be a shelf and no true minimum. The saddle's mode hardly changes the reacting Ru–C distance, so it's mainly another motion, such as a turn, a slide or an approach to the slab.", "top_above_the_reactants_eV": {"rev-vdW-DF2": 1.46, "r²SCAN+rVV10": 1.47, "optB88-vdW": 1.49, "RPBE": 2.22, "range": "0.76 eV, 46% of their mean size (0.03 eV without RPBE)"}, "top_above_the_free_molecule_eV": {"rev-vdW-DF2": 0.98, "r²SCAN+rVV10": 0.84, "optB88-vdW": 0.93, "RPBE": 2.67, "range": "1.83 eV, 135% of their mean size (0.14 eV without RPBE)", "signs": "agree"}, "reaction_energy_eV": {"rev-vdW-DF2": -2.02, "r²SCAN+rVV10": -2.06, "optB88-vdW": -1.93, "RPBE": -1.0, "range": "1.06 eV, 60% of their mean size (0.13 eV without RPBE)", "signs": "agree"}, "rates": {"about": "By transition-state theory, at kT/h over the highest in free energy of the top and the two sides, with no tunnelling, diffusion or count of equivalent paths. Where two fragments meet, a constant is per site, and is to be multiplied by both coverages. The adsorbate's atoms vibrate harmonically on a rigid slab, with imaginary modes and those under 50 cm⁻¹ raised to that, which understates the entropy of what is loosely bound.", "°C": [200, 300, 400], "forward": {"rev-vdW-DF2_zero_point_change_to_the_top_eV": -0.12, "rev-vdW-DF2_prefactor_over_the_top_at_300_°C_per_s": "5.6e+11", "log10_rate_constant_per_s": {"rev-vdW-DF2": [-2.5, 0.0, 1.8], "r²SCAN+rVV10": [-2.6, -0.1, 1.7], "optB88-vdW": [-2.8, -0.3, 1.5], "RPBE": [-10.7, -6.7, -4.0], "range": [8.2, 6.7, 5.8], "range_without_RPBE": [0.3, 0.3, 0.3]}}, "backward": {"rev-vdW-DF2_zero_point_change_to_the_top_eV": -0.06, "rev-vdW-DF2_prefactor_over_the_top_at_300_°C_per_s": "2.1e+13", "log10_rate_constant_per_s": {"rev-vdW-DF2": [-23.1, -16.7, -12.2], "r²SCAN+rVV10": [-23.5, -17.1, -12.5], "optB88-vdW": [-22.4, -16.1, -11.7], "RPBE": [-20.3, -14.4, -10.3], "range": [3.2, 2.7, 2.2], "range_without_RPBE": [1.1, 1.0, 0.8]}}, "from_the_gas": {"about": "Of an ideal gas that is trapped at every collision, and then either leaves or takes this step, on 15 sites a nm².", "collisions_per_site_and_s_at_10_Pa": [5200.0, 4700.0, 4400.0], "log10_chance_per_collision": {"rev-vdW-DF2": [-14.7, -12.8, -11.5], "r²SCAN+rVV10": [-13.2, -11.6, -10.5], "optB88-vdW": [-14.1, -12.3, -11.1], "RPBE": [-32.6, -27.7, -24.2], "range": [19.4, 16.1, 13.7], "range_without_RPBE": [1.5, 1.2, 1.0]}}}, "in_rev-vdW-DF2": {"apart": {"Ru(tmm)(CO)3*": "no bond to the slab", "Ru(CO)3*": "Ru to 2 Ru and 2 Si; C to 1 Ru (×2)", "tmm*": "C to 1 Ru (×2); C to 1 Si"}, "along_the_path": {"before": {"eV_against_the_top_on_the_structures_mesh": -0.82, "parting_Ru1–C6_Å": 2.41, "bonded": "C to 1 Ru (×2); C to 1 Si"}, "top": {"eV_against_the_top_on_the_structures_mesh": 0.0, "parting_Ru1–C6_Å": 2.79, "bonded": "C to 1 Ru (×2); C to 1 Si"}, "after": {"eV_against_the_top_on_the_structures_mesh": -2.76, "parting_Ru1–C6_Å": 3.71, "bonded": "Ru to 2 Ru and 1 Si; C to 1 Ru (×3); C to 1 Si"}}, "at_the_top": {"bonds_to_the_slab_Å": {"C2–Ru(s)": [2.23], "C6–Si(s)": [1.98], "C9–Ru(s)": [2.32]}, "own_bonds_Å": {"C2–C5": 1.46, "C5–C6": 1.48, "Ru1–H7": 1.94, "C5–C9": 1.42, "Ru1–C12": 1.87, "C12–O13": 1.18, "Ru1–C14": 1.85, "C14–O15": 1.16, "Ru1–C16": 1.93, "C16–O17": 1.16}, "bader_charge_e": -0.88, "bader_charges_e": {"Ru1": 0.64, "C2": -0.17, "C5": -0.03, "C6": -0.56, "C9": -0.14, "C12": 0.78, "O13": -1.15, "C14": 0.96, "O15": -1.09, "C16": 0.89, "O17": -1.1}, "work_function_eV": {"clean": 5.13, "with_it": 4.99}, "d_band_centre_of_the_bonded_atoms_when_clean_eV": -1.32, "largest_move_of_a_slab_atom_Å": 0.23, "wavenumbers_cm-1": "44i 30 35 42 47 65 83 83 106 114 136 232 275 308 314 341 377 391 423 428 447 487 487 527 546 552 584 610 704 735 813 845 886 945 989 998 1032 1274 1309 1383 1431 1453 1798 1966 2018 2619 2636 2999 3021 3053 3103", "structure_Å": "Ru1 0.00 0.00 3.37; C2 -1.92 1.68 2.13; H3 -0.82 1.48 2.26; H4 -2.20 2.58 2.69; C5 -2.86 0.57 2.21; C6 -2.33 -0.81 2.06; H7 -1.41 -1.12 2.64; H8 -3.08 -1.58 2.28; C9 -4.26 0.74 2.24; H10 -4.64 1.74 2.51; H11 -4.86 -0.09 2.63; C12 1.68 0.33 2.62; O13 2.82 0.53 2.39; C14 0.78 -1.48 4.14; O15 1.27 -2.42 4.62; C16 -0.59 0.66 5.08; O17 -0.72 1.10 6.15; Ru(s) -1.91 2.08 -0.07; Si(s) -1.94 -0.63 0.13; Ru(s) -4.38 0.47 -0.05"}}, "notes": ["Ru(tmm)(CO)3* is taken as it lands from the gas, with no full bond from its Ru to the slab. A form with one may be much lower, and may be the one in which it lands on another face.", "Whatever has over nine atoms other than H is in a wider cell than the rest. Each energy is taken against its own cell's clean slab.", "In RPBE the reactant lies above the free molecule at this structure, so that method's rates here mean little."], "run_times": ["a search for a fragment's poses with the learned potential PET-MAD (129 atoms): 1,008 s on 16 vCPUs (AMD EPYC).", "a search for a step's saddles with the learned potential PET-MAD (129 atoms): 4,863 s on 16 vCPUs (Intel Xeon).", "rev-vdW-DF2 search for a saddle and its ends in our DFT code, with the learned potential PET-MAD choosing the steps, 2 runs (129 atoms): 1,476 to 6,034 s each on 16 vCPUs (AMD EPYC, Intel Xeon).", "rev-vdW-DF2 relaxation of a slab in our DFT code (112 atoms): 51 s on 16 vCPUs (AMD EPYC).", "rev-vdW-DF2 single point on a slab in our DFT code, with a search for lower electronic states, 2 runs (112 atoms): 35 to 478 s each on 16 vCPUs (AMD EPYC).", "r²SCAN+rVV10 single point on a slab in our DFT code, with a search for lower electronic states, 2 runs (112 to 129 atoms): 280 to 474 s each on 16 vCPUs (AMD EPYC, Intel Xeon).", "optB88-vdW single point on a slab in our DFT code, with a search for lower electronic states, 2 runs (112 to 129 atoms): 97 to 148 s each on 16 vCPUs (AMD EPYC).", "RPBE single point on a slab in our DFT code, with a search for lower electronic states, 2 runs (112 to 129 atoms): 56 to 106 s each on 16 vCPUs (AMD EPYC, Intel Xeon).", "searches for saddles and their ends with a learned potential, and not DFT (129 atoms): 35 s on one shared H100.", "rev-vdW-DF2 single point on a slab in our DFT code, with a search for lower electronic states (129 atoms): 239 s on 32 vCPUs (AMD EPYC).", "rev-vdW-DF2 force constants of an adsorbate by finite differences in our DFT code, 3 runs (129 atoms): 1,850 to 3,239 s each on 16 vCPUs (AMD EPYC, Intel Xeon)."]}